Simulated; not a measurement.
{"formula": "C5H10ClN3", "space_group": "P2_12_12_1", "property": "orbital make-up of the electronic states", "method": {"name": "r²SCAN+rVV10, with Löwdin's projections of the states", "program": "our DFT code", "known_error": "In our tests on 61 crystals, our DFT code and VASP agreed within 0.05 eV on a centre and 1 point on a share nine times in ten, but another choice of orbitals often changes a share by 10 to 60% of itself, and typically moves a centre by 0.1 eV, or by 0.3 for an early metal's d and 0.7 for a metal's p."}, "notes": ["Our DFT code projects the states on free atoms' orbitals, made orthogonal by Löwdin's method, and our own script averages over energy, so counts and shares are approximate.", "A shell's centre is the mean energy of the middle 80% of its filled states, over all its element's atoms, and its marks are the means around their 10% and 90% points. Its count includes its share of the bonds, so a formally empty shell has one too.", "What a shell has below the lowest energy that is counted, as in the 2s bands of N, O and F, is left out, so its count can be short.", "Energies are from the valence-band top, and states are counted down to −12 eV. A shell may have gaps between its marks, so its centre is a mean and needn't be a level. Weight in a distant band can pull a mark far out, and the centre too.", "The shares of the highest filled and the lowest empty state are means over any states that are degenerate with them. Those within 0.3 eV can differ, since a flatter band nearby can outweigh that state.", "The rest of the states lies in shells that aren't named, such as most elements' outer s, or in no orbital, as between the atoms.", "The remaining notes are on the crystal's structure and ground state.", "In a crystal of molecules, the gap in r²SCAN+rVV10 was typically 35 to 45% narrower than by G₀W₀ in our tests."], "values": {"filled_shells": {"C 2p": {"electrons_per_atom": 2.9, "centre_eV": -4.65, "lower_mark_eV": -8.7, "upper_mark_eV": -0.5}, "H 1s": {"electrons_per_atom": 0.6, "centre_eV": -5.79, "lower_mark_eV": -9.5, "upper_mark_eV": -3.3}, "N 2p": {"electrons_per_atom": 3.5, "centre_eV": -5.32, "lower_mark_eV": -9.5, "upper_mark_eV": -0.6}, "Cl 3p": {"electrons_per_atom": 5.7, "centre_eV": -0.4, "lower_mark_eV": -1.0, "upper_mark_eV": -0.1}}, "shares_within_0.3_eV_of_the_valence_band_top_percent": {"Cl 3p": 55, "C 2p": 28, "N 2p": 15, "H 1s": 1, "the rest": 1}, "shares_within_0.3_eV_of_the_conduction_band_bottom_percent": {"C 2p": 45, "N 2p": 44, "H 1s": 4, "the rest": 8}, "shares_of_the_highest_filled_state_percent": {"Cl 3p": 49, "C 2p": 29, "N 2p": 20, "the rest": 1}, "shares_of_the_lowest_empty_state_percent": {"C 2p": 46, "N 2p": 41, "H 1s": 4, "the rest": 9}}, "structure": {"cell": {"a": 6.892, "b": 9.219, "c": 10.842}, "sites": [["C", "4a", 0.1468, 0.0421, 0.0734], ["C", "4a", 0.1506, 0.4073, 0.025], ["C", "4a", 0.1525, 0.3665, 0.9006], ["C", "4a", 0.1612, 0.5506, 0.5501], ["C", "4a", 0.189, 0.9265, 0.1687], ["H", "4a", 0.0528, 0.2912, 0.365], ["H", "4a", 0.0364, 0.3263, 0.8427], ["H", "4a", 0.0307, 0.4036, 0.0885], ["H", "4a", 0.0928, 0.5111, 0.6331], ["H", "4a", 0.1314, 0.7081, 0.2023], ["H", "4a", 0.1406, 0.7534, 0.0477], ["H", "4a", 0.1341, 0.9595, 0.2586], ["H", "4a", 0.1545, 0.0898, 0.6754], ["H", "4a", 0.205, 0.0106, -0.0162], ["H", "4a", 0.2142, 0.1432, 0.1035], ["N", "4a", 0.0593, 0.5667, 0.4447], ["N", "4a", 0.0987, 0.7857, 0.1355], ["N", "4a", 0.1708, 0.6179, 0.352], ["Cl", "4a", 0.1564, 0.7606, 0.8481]], "relaxed_in": "r²SCAN+rVV10", "starting_structure": "a measured one from the Crystallography Open Database"}, "ground_state": {"method": "r²SCAN+rVV10", "program": "our DFT code", "energy_above_hull_meV_per_atom": 181, "magnetic_order": "none"}, "run_times": {"this_property": ["Our DFT code, r²SCAN+rVV10 single point with density of states (76 atoms, 36 k-points, 240-point k-mesh for the density of states): 3.3 min on 16 vCPUs (Intel Xeon)."]}}